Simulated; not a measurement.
{"formula": "Hf2MnCo5B2", "space_group": "P4/mbm", "property": "orbital make-up of the electronic states", "method": {"name": "r²SCAN, with Löwdin's projections of the states", "program": "our DFT code", "known_error": "In our tests on 61 crystals, our DFT code and VASP agreed within 0.05 eV on a centre and 1 point on a share nine times in ten, but another choice of orbitals often changes a share by 10 to 60% of itself, and typically moves a centre by 0.1 eV, or by 0.3 for an early metal's d and 0.7 for a metal's p."}, "notes": ["Our DFT code projects the states on free atoms' orbitals, made orthogonal by Löwdin's method, and our own script averages over energy, so counts and shares are approximate.", "A shell's centre is the mean energy of the middle 80% of its filled states, over all its element's atoms, and its marks are the means around their 10% and 90% points. Its count includes its share of the bonds, so a formally empty shell has one too.", "Energies are from the Fermi level, and states are counted down to −12 eV, or −17 for Hf 5d and B 2p. A shell may have gaps between its marks, so its centre is a mean and needn't be a level. Weight in a distant band can pull a mark far out, and the centre too.", "Densities of states are of both spins, and are converged to about 5%, except beside narrow peaks and in dips. Those at the Fermi level are averaged over about 0.1 eV, so beside a steep edge they take in its tail.", "The rest of the states lies in shells that aren't named, such as most elements' outer s, or in no orbital, as between the atoms. Most metals' empty p shells aren't projected on, so their neighbours' counts and shares take in part of that weight.", "These states are calculated without spin–orbit coupling, which would split Hf 5d.", "The remaining notes are on the crystal's structure and ground state.", "r²SCAN can give a metal moments that are too large, or that the real one lacks, and can choose the wrong order."], "caution": "The crystal's structure or ground state is in some doubt; see the notes after the results.", "structure": {"cell": {"a": 8.672, "c": 3.018}, "sites": [["Hf", "4g", 0.1772, 0.6772, 0], ["Mn", "2a", 0, 0, 0], ["Co", "2c", 0, 0.5, 0.5], ["Co", "8j", 0.0674, 0.2223, 0.5], ["B", "4g", 0.3815, 0.8815, 0]], "relaxed_in": "r²SCAN", "starting_structure": "a calculated one from the Open Quantum Materials Database"}, "values": {"filled_shells": {"Hf 5d": {"electrons_per_atom": 3.1, "centre_eV": -3.24, "lower_mark_eV": -6.6, "upper_mark_eV": -1.2}, "Mn 3d": {"electrons_per_atom": 5.6, "centre_eV": -2.62, "lower_mark_eV": -4.2, "upper_mark_eV": -1.1}, "Co 3d": {"electrons_per_atom": 7.8, "centre_eV": -2.34, "lower_mark_eV": -4.4, "upper_mark_eV": -1.0}, "B 2p": {"electrons_per_atom": 2.7, "centre_eV": -4.39, "lower_mark_eV": -6.7, "upper_mark_eV": -1.6}}, "states_at_the_fermi_level_per_eV_per_atom": 0.27, "mean_states_per_eV_per_atom_in_ranges_from_the_fermi_level": {"−1.5 to 0 eV": 0.88, "−0.3 to 0 eV": 0.22, "0 to 0.3 eV": 0.34, "0 to 1.5 eV": 0.63}, "shares_at_the_fermi_level_percent": {"Co 3d": 51, "Hf 5d": 21, "B 2p": 7, "Mn 3d": 4, "the rest": 17}, "states_at_the_fermi_level_per_eV_per_atom_of_its_element": {"Hf 5d": 0.28, "Mn 3d": 0.11, "Co 3d": 0.28, "B 2p": 0.092}}, "ground_state": {"method": "r²SCAN", "program": "our DFT code", "energy_above_hull_meV_per_atom": 0, "magnetic_order": "ferromagnetic", "kind_of_order_is_decided_in_this_method": false}, "notes_on_the_results": {"notes": ["Within 1.5 eV of the Fermi level the density of states, per eV and atom and averaged over about 0.1 eV, is highest (2.24) at the lower end of that range. Within 1.5 eV of the Fermi level it is lowest (0.18) at −0.25 eV.", "The remaining notes are on the crystal's structure and ground state.", "The magnetic order is undecided, since the lowest states are too close to rank with confidence."]}, "run_times": {"this_property": ["Our DFT code, r²SCAN single point with density of states, 2 runs (20 atoms, 1,408-point k-mesh for the density of states, spin-polarised): 1.8 min (192 k-points) and 3.1 min (648 k-points) on 16 vCPUs (AMD EPYC)."]}}